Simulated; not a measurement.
{"formula": "MgRuSb", "space_group": "Pnma", "property": "Mössbauer parameters", "of": {"nucleus": "99Ru"}, "method": {"name": "r²SCAN", "program": "dft", "known_error": "In our tests its isomer shifts missed 11 measured ones by 0.06 mm/s on average, of a range of 1.9."}, "notes": ["The parameters are for atoms at rest. Velocities are for the γ ray of 89.4 keV. The coupling is eQVzz, for the excited level's tabulated quadrupole moment Q of +231 mb (Stone, IAEA, INDC(NDS)-0833, 2021).", "The isomer shift is against Ru metal, from the density at the nucleus by a straight line that is fitted to the measured shifts of 11 sites. Four of those are complex ions, which we calculated in salts of our own choice. We haven't compared this nucleus's calculated couplings with measured ones.", "Spin–orbit coupling is left out, which can move the gradients at and beside Sb. In our tests it moved some heavy elements' by next to nothing, and Bi's in Bi₂Se₃ by over half."], "caution": "The crystal's structure or ground state is in some doubt; see the notes after the results.", "values": {"sites": {"Ru": {"isomer_shift_mm_per_s": -0.57, "quadrupole_coupling_mm_per_s": -0.23, "Vzz_1e21_V_per_m2": -3.01, "asymmetry": 0.65, "Vzz_axis": "along its bonds to Mg and Sb"}}}, "structure": {"cell": {"a": 7.078, "b": 4.448, "c": 7.294}, "sites": [["Mg", "4c", 0.0139, 0.25, 0.1848], ["Ru", "4c", 0.3557, 0.25, 0.9618], ["Sb", "4c", 0.2137, 0.25, 0.6306]], "relaxed_in": "r²SCAN", "starting_structure": "a calculated one from the Alexandria database"}, "ground_state": {"method": "r²SCAN", "program": "dft", "energy_above_hull_meV_per_atom": 101, "magnetic_order": "none"}, "notes_on_the_results": {"notes": ["By Löwdin's projections, Ru's d orbitals hold 7.84 electrons, and dxy + dx²−y² − (dxz + dyz)/2 − dz² is −0.14, with z along the axis of Vzz. These counts move charge from anions to cations, so they compare only between sites with like neighbours, and to about 0.03 electron. A positive imbalance makes Vzz more positive, but uneven p orbitals, which aren't counted, often outweigh it.", "The remaining notes are on the crystal's structure and ground state.", "The crystal lies 101 meV per atom above another structure of this formula, one from Alexandria in space group P4/nmm."]}, "run_times": {"this_property": ["r²SCAN single point with electric field gradients, 2 runs (12 atoms): 6 s (400 k-points) and 9 s (840 k-points) on 16 vCPUs (AMD EPYC).", "r²SCAN single point (12 atoms, 400 k-points): 13 s on 16 vCPUs (AMD EPYC).", "Together these used 7.5 vCPU-minutes."]}}